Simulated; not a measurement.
{"formula": "Ni(BrO4)2·6H2O", "space_group": "P-3", "property": "band gap and magnetic moments under pressure", "method": {"name": "r²SCAN+rVV10, from cells of slightly less and more volume with the shape and atoms relaxed, at 0 K", "program": "dft", "known_error": "In our tests of r²SCAN on nine mostly stiff crystals without moments, the gap's dE/d ln V was on average 1.0 eV from the measured one and its dE/dP 7 meV per GPa, though a soft crystal's error per GPa can be many times that, and those tests say nothing of a magnet's slopes."}, "notes": ["Its molecules, chains or layers are only weakly bound to one another, so the modulus, and any slope per GPa, is rough.", "The remaining notes are on the crystal's structure and ground state.", "Without a U, the gap in r²SCAN+rVV10 of a compound with moments on an open d shell can be several times too narrow.", "r²SCAN+rVV10 can choose the wrong magnetic order, or give one to a crystal that really has none."], "caution": "The crystal's structure or ground state is in some doubt; see the notes after the results.", "values": {"gap_slope_with_pressure_meV_per_GPa": -59.4, "gap_slope_with_log_volume_eV": 1.49, "least_direct_gap_slope_with_log_volume_eV": 1.5, "log_moment_slope_with_log_volume": -0.01, "hydrostatic_bulk_modulus_GPa": 25.1}, "structure": {"cell": {"a": 7.84, "c": 4.879}, "sites": [["Ni", "1a", 0, 0, 0], ["H", "6g", 0.1074, 0.359, 0.1515], ["H", "6g", 0.0662, 0.7934, 0.3377], ["Br", "2d", "1/3", "2/3", 0.677], ["O", "2d", "1/3", "2/3", 0.345], ["O", "6g", 0.0828, 0.2401, 0.2489], ["O", "6g", 0.1218, 0.4935, 0.789]], "relaxed_in": "r²SCAN+rVV10", "starting_structure": "a measured one from the Crystallography Open Database"}, "ground_state": {"method": "r²SCAN+rVV10", "program": "dft", "energy_above_hull_meV_per_atom": 128, "band_gap_eV": 3.03, "magnetic_order": "ferromagnetic", "kind_of_order_is_decided_in_this_method": false}, "notes_on_the_results": {"notes": ["With 2% less and more volume (steps of 0.02 in ln V), and the shape and atoms relaxed, in the same magnetic order, the pressure changes by +0.55 and −0.46 GPa, which is a bulk modulus of 25.1 GPa. Each 1% of volume changes a by 0.32% and c by 0.35%.", "The r²SCAN+rVV10 gap changes by −30 meV when squeezed and by +29 meV when stretched, so dE/d ln V is 1.49 eV and dE/dP is −59.4 meV per GPa.", "The gap stays direct, so the least direct gap has nearly the same slope.", "The integral of the spin density's size, which is 0.07 μB per atom, changes by +0.02% when squeezed and by −0.02% when stretched, so d ln m/d ln V is −0.01. The net moment doesn't change.", "The remaining notes are on the crystal's structure and ground state.", "Its volume ends 11% smaller and its cell's c ends 10% shorter than in the measured structure from which it began. The calculation leaves out thermal and zero-point expansion.", "The magnetic order is undecided, since the lowest states are too close to rank with confidence."]}, "run_times": {"this_property": ["r²SCAN+rVV10 relaxation in a fixed cell, 7 runs (29 atoms, 162 k-points, spin-polarised): from 23 s (2 steps) to 2.5 min (7 steps) on 16 vCPUs (Intel Xeon), summing to 6.0 min.", "r²SCAN+rVV10 single point with band energies, 3 runs (29 atoms, 162 k-points, bands at 16 k-points, spin-polarised): 10 to 16 s each on 16 vCPUs (Intel Xeon), summing to 40 s.", "Together these used 1.8 vCPU-hours."]}}